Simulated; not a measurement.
{"formula": "C12H14Cl2N2Pd", "space_group": "P-1", "property": "refractive index and optical absorption", "method": {"name": "r²SCAN+rVV10 by independent particles, moved to HSE06's gap, without excitons, local fields, phonons or spin–orbit coupling", "program": "dft", "known_error": "In our tests on three crystals of molecules or rare-gas atoms the refractive index was 6 to 9% too high, partly because their relaxed cells are denser than the measured ones."}, "notes": ["If this gap lies between the filled and the empty d levels of Pd, excitations within that shell can absorb light far below it.", "The onsets rest on HSE06's gap, which is too narrow in such crystals, and leave out excitons, which lower a real edge and so take back much of that error, or reverse it. In our two tests, that gap lay 0.3 and 0.4 eV above the measured edge of absorption.", "Coordinates of k are in the reciprocal axes of the conventional cell.", "The remaining notes are on the crystal's structure and ground state.", "In a crystal of molecules, the gap in r²SCAN+rVV10 was typically 35 to 45% narrower than by G₀W₀ in our tests."], "structure": {"cell": {"a": 5.662, "b": 7.127, "c": 8.368, "alpha": 69.81, "beta": 80.12, "gamma": 85.42}, "sites": [["N", "2i", 0.2612, 0.8763, 0.8692], ["H", "2i", 0.071, 0.9434, 0.6669], ["H", "2i", 0.1876, 0.6648, 0.4837], ["H", "2i", 0.2129, 0.3703, 0.0889], ["H", "2i", 0.2689, 0.3899, 0.3722], ["H", "2i", 0.2968, 0.9062, 0.3709], ["H", "2i", 0.4714, 0.7968, 0.0634], ["H", "2i", 0.4952, 0.6976, 0.3943], ["Pd", "1a", 0, 0, 0], ["C", "2i", 0.2315, 0.8694, 0.716], ["C", "2i", 0.3415, 0.7594, 0.4594], ["C", "2i", 0.3686, 0.3024, 0.1482], ["C", "2i", 0.3937, 0.7726, 0.6241], ["C", "2i", 0.4013, 0.3131, 0.3054], ["C", "2i", 0.4574, 0.7914, 0.9376], ["Cl", "2i", 0.0722, 0.3122, 0.7935]], "relaxed_in": "r²SCAN+rVV10", "starting_structure": "a measured one from the Crystallography Open Database"}, "values": {"refractive_index_at_long_wavelengths": 1.82, "electronic_permittivity": 3.3, "refractive_index_at_589_nm": 1.86, "refractive_index_at_589_nm_by_polarisation": {"at 39° from b": 1.7, "at 44° from c": 1.92, "at 46° from c": 1.95}, "birefringence_at_long_wavelengths": 0.232, "birefringence_at_589_nm": 0.253, "abbe_number": 26, "onset_of_direct_absorption_at_1_per_μm_eV": 4.41, "onset_above_band_gap_eV": 0.33, "onset_of_direct_absorption_at_10_per_μm_eV": 4.83, "direct_absorption_at_589_nm_per_μm": 0, "efficiency_of_an_ideal_solar_cell_0.5_μm_thick_by_direct_absorption_percent": 0.0}, "ground_state": {"method": "r²SCAN+rVV10", "program": "dft", "energy_above_hull_meV_per_atom": 187, "magnetic_order": "none"}, "notes_on_the_results": {"notes": ["Every transition is moved up by 1.32 eV, which makes the least direct gap 4.08 eV, as in HSE06. That is also its band gap.", "The transition across r²SCAN+rVV10's least direct gap, at the zone-boundary point k = (0.5, 0, 0), is forbidden or nearly so: its Kane energy 2|p|²/m is under 0.01 eV. The first transition at that point whose mean Kane energy is 1 eV or more lies 1.85 eV higher.", "Direct absorption that is under 1 per μm, but can still matter in a thick piece, begins at the least direct gap of 4.08 eV.", "The polarisations' onsets lie close together: their spread, from where one reaches 1 per μm to where all do, is 0.06 eV.", "Up to 11 eV, the mean ε₂, smoothed by 0.1 eV, has 5 peaks, of which the lowest in energy and the most prominent are 1.4 at 4.9 eV, 6.7 at 5.9 eV, 6.4 at 6.5 eV and 1.7 at 8.1 eV."]}, "run_times": {"this_property": ["HSE06 single point with band energies (31 atoms, 36 k-points, bands at 8 k-points): 25 s on 16 vCPUs (AMD EPYC).", "r²SCAN+rVV10 single point with independent-particle optics (31 atoms, 60 k-points, 133 bands, k·p interpolation between the k-points): 30 s on 16 vCPUs (AMD EPYC).", "r²SCAN+rVV10 single point with independent-particle optics (31 atoms, 60 k-points, 1 k-point for the optics, 49 empty bands): 14 s on 16 vCPUs (AMD EPYC).", "Together these used 18 vCPU-minutes."]}}